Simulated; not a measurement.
{"formula": "CsRb2PdF5", "space_group": "P4/mbm", "property": "Seebeck coefficient against doping and temperature", "of": {"carriers": "electrons"}, "method": {"name": "Boltzmann equation at a constant relaxation time, on HSE06's bands with spin–orbit coupling, as our own script fitted them to its levels and r²SCAN's", "program": "The DFT code and BoltzTraP2 26.3.1", "known_error": "In our only tests with gaps over 1 eV in r²SCAN, on three oxides and TiCoSb, whose gaps reach 2.2 eV, it fell short of all 14 measured coefficients, typically by a third."}, "notes": ["BoltzTraP2 interpolated the bands from 20 k-points that symmetry leaves distinct, and misses further points near the edges by about 1 meV.", "Each mass is that of one parabolic band with as many electrons and the same conductivity or Seebeck coefficient.", "The values without an axis are for grains of all orientations side by side.", "While one sign of carrier conducts, the coefficient depends on how the relaxation time changes with energy, and not on its length. The second set of values has scattering in proportion to the density of states, which in doped crystals missed measurements by more, nearly always falling short, and sometimes had the wrong sign.", "The highest power factor is sought among the dopings of 10¹⁷ to 10²¹ per cm³ that give the coefficient the carriers' own sign, and leave the Fermi level within 0.5 eV of the gap.", "Doping only moves the Fermi level in the static crystal's bands, which is crude at 10²¹ per cm³. Phonon drag and polarons are left out, and whether the crystal can be so doped or so heated isn't calculated.", "The remaining notes are on the crystal's structure and ground state.", "In our tests on compounds of Rh, Ir, Pd, Pt or Au with oxygen or a halogen, the gap in r²SCAN was typically 30 to 50% narrower than HSE06's, which may itself be too wide."], "caution": "Some of these results are doubtful; see the notes after them.", "values": {"net_doping_per_cm3": [1e+18, 1e+19, 1e+20, 1e+21], "seebeck_coefficient_microvolt_per_K": {"300 K": [-796, -598, -399, -194], "600 K": [-800, -602, -402, -197], "900 K": [-801, -602, -403, -197]}, "seebeck_coefficient_with_scattering_by_density_of_states_microvolt_per_K": {"300 K": [-797, -598, -399, -195], "600 K": [-802, -604, -404, -199], "900 K": [-803, -605, -406, -200]}, "seebeck_coefficient_by_axis_microvolt_per_K": {"a": {"300 K": [-766, -568, -369, -164], "600 K": [-785, -586, -387, -182], "900 K": [-791, -592, -393, -188]}, "c": {"300 K": [-801, -602, -403, -198], "600 K": [-802, -604, -404, -198], "900 K": [-802, -604, -404, -198]}}, "conductivity_over_relaxation_time_1e18_per_ohm_m_s": {"300 K": [0.00069, 0.0069, 0.068, 0.63], "600 K": [0.00037, 0.0037, 0.037, 0.34], "900 K": [0.00025, 0.0025, 0.025, 0.23]}, "conductivity_over_relaxation_time_by_axis_1e18_per_ohm_m_s": {"a": {"300 K": [0.00013, 0.0013, 0.013, 0.11], "600 K": [5.9e-05, 0.00059, 0.0059, 0.052], "900 K": [3.8e-05, 0.00038, 0.0037, 0.034]}, "c": {"300 K": [0.0018, 0.018, 0.18, 1.7], "600 K": [0.00099, 0.0099, 0.098, 0.9], "900 K": [0.00067, 0.0067, 0.067, 0.61]}}, "fermi_level_above_the_conduction_band_bottom_eV": {"300 K": [-0.21, -0.15, -0.09, -0.03], "600 K": [-0.45, -0.33, -0.21, -0.09], "900 K": [-0.69, -0.51, -0.33, -0.15]}, "conductivity_mass_in_electron_masses": {"300 K": [41, 41, 41, 45], "600 K": [76, 76, 77, 84], "900 K": [110, 110, 110, 120]}, "seebeck_mass_in_electron_masses": {"300 K": [10, 10, 10, 9.1], "600 K": [5.4, 5.4, 5.3, 4.7], "900 K": [3.6, 3.6, 3.6, 3.1]}, "highest_power_factor_over_relaxation_time_1e10_W_per_m_K2_s": {"300 K": 2.4, "600 K": 1.3, "900 K": 0.89}, "doping_at_that_power_factor_per_cm3": {"300 K": 9e+20, "600 K": 9e+20, "900 K": 9e+20}, "seebeck_coefficient_at_that_power_factor_microvolt_per_K": {"300 K": -201, "600 K": -204, "900 K": -205}, "gap_of_these_bands_eV": 4.59}, "structure": {"cell": {"a": 7.552, "c": 6.399}, "sites": [["Cs", "2a", 0, 0, 0], ["Rb", "4h", 0.1749, 0.6749, 0.5], ["Pd", "2d", 0, 0.5, 0], ["F", "2b", 0, 0, 0.5], ["F", "8k", 0.3697, 0.8697, 0.2163]], "relaxed_in": "r²SCAN", "starting_structure": "a calculated one from the Materials Project"}, "ground_state": {"method": "r²SCAN", "program": "dft", "energy_above_hull_meV_per_atom": 0, "magnetic_order": "none"}, "notes_on_the_results": {"notes": ["The electrons are so heavy that they may hop rather than move in bands, which the calculation assumes.", "The bands are r²SCAN's, corrected by a fit to HSE06's own levels at 20 k-points. Near the edges the fit misses a point that is left out of it by about 4 meV, on average.", "The bands have a gap of 4.59 eV, against a gap of 2.67 eV in r²SCAN with spin–orbit coupling.", "Within 0.3 eV of their bottom, the conduction bands have minima at R (one valley, shared by 2 bands). Valleys with a barrier of under 15 meV between them count as one."]}, "run_times": {"this_property": ["r²SCAN+SOC single point with band energies, 4 runs (18 atoms, 36 k-points): from 16 s (bands at 8 k-points) to 34 s (bands at 28 k-points) on 16 vCPUs (Intel Xeon), summing to 92 s.", "Gaussian-process model of a hybrid's correction to the bands, 3 runs: 2 s each on 4 vCPUs (AMD EPYC), summing to 6 s.", "HSE06+SOC single point with band energies, 2 runs (18 atoms, 3×3×3 k-mesh, bands at 7 k-points, light settings): 98 s to 2.1 min each on 32 vCPUs (Intel Xeon).", "BoltzTraP2, band interpolation and Boltzmann transport (18 atoms, 16 bands, 20 irreducible k-points): 5 s on 4 vCPUs (AMD EPYC).", "BoltzTraP2, band interpolation and search for valleys (18 atoms, 16 bands, 20 irreducible k-points): 2 s on 4 vCPUs (AMD EPYC).", "Together these used 2.4 vCPU-hours."]}}